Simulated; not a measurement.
{"pair": "F–Ti", "atomic_numbers": [9, 22], "series": ["Short-range repulsion between F and another atom", "Short-range repulsion between Ti and another atom"], "about": "The energy of two neutral atoms as they're pushed together, over that of the separate atoms in the same method. It sets how an ion scatters and slows in plasma etching, sputtering and implantation. Each value is that of the lowest electronic state found with the nuclei at rest. A real collision can be too fast to stay in that state, and can eject electrons, and in a solid the neighbours change the last few eV.", "method": "All-electron calculations in PySCF, spin-unrestricted, with scalar relativity (spin-free X2C), Gaussian nuclei, density fitting and no spin–orbit coupling. The basis is Dyall's uncontracted all-electron triple-zeta one, to which we added even-tempered diffuse functions, and d and f functions in its gaps. It has no counterpoise correction. Of the functionals, r²SCAN is the main one, and only ωB97M-V has a term for dispersion.", "search": "At each distance r²SCAN searched the spins and the numbers of filled σ, π, δ and φ orbitals, in the like double-zeta basis, with real orbitals and the symmetry C2v. It moved one electron at a time, tried the neighbouring distances' configurations and orbitals, and tried opposite spins on the two atoms. The other methods ranked up to twelve of its configurations within 2 eV of its lowest, in that basis. Its own lowest few and each of theirs were then run in the triple-zeta basis, where each method gives its lowest. They all start from r²SCAN's orbitals, so they can miss a state that it puts higher or lacks, as where Hartree–Fock would part the two spins further, or slide into another of the same symmetry. No solution's stability was tested, so one may be a saddle point, and too high. For each free atom, up to eight within 2 eV were run in every method. A d-block atom was also run from every high-spin filling of its s and d orbitals, and of their hybrids. Under about 100 eV, Hartree–Fock then made a like search of its own for the pair, and gives the lower of its two results. MP2 and CCSD(T) weren't run on that search's states.", "correlated_methods": "CCSD(T) is unrestricted MP2 in the triple-zeta basis, plus the difference between CCSD(T) and MP2 in the double-zeta one, without its highest empty orbitals. For the pair it's the lowest over the configurations that are lowest in r²SCAN, ωB97M-V or MP2. A run with an amplitude over 0.6 has broken down, and isn't counted, for the pair or for an atom. CCSD(T) also needs the same Hartree–Fock determinant in both bases. So under 100 eV it isn't given where a jump in the difference between their MP2 correlation energies suggests otherwise, as at about 0.2% of points. MP2 and CCSD(T) correlate all 31 electrons.", "formulas": "ZBL, Kr–C and Molière aren't calculations of this pair. They're the general screened Coulomb formulas that simulators of sputtering and implantation use, with the last two on Firsov's screening length, as in SDTrimSP's manual (Mutzke et al., report IPP 2019-02).", "numerical_checks": "A sample of 89 pairs was searched again, about twice as widely. Atoms with open d shells are the hardest to search, and there is one such atom in 39 of those pairs, and two in 14. Of the sample's 1845 distances, the second search was over 0.05 eV lower at 5 (at worst by 0.08 eV, for Mg–La at 2.2 Å, or 4% of its energy of 2.11 eV), and the first at 4 (at worst by 0.12 eV, for Br–Zr at 2 Å, or 7.1% of its energy of -1.67 eV). At 24 test geometries of 12 pairs, a much finer grid, exact integrals on the same density, and dropping fewer nearly dependent functions each moved r²SCAN's repulsion by at most 0.004 eV, and at most 0.7%.", "lab_check": "This sort of pair hasn't been checked against measurements, which we have only for pairs of noble gases. Pairs of noble gases missed our check against 26 curves of 14 pairs, which were fitted to the scattering of fast beams between 1954 and 1974, and mostly come from one review (Leonas, Sov. Phys. Usp. 15, 266 (1973)). At the middles of those curves, from 0.4 to 78 eV, r²SCAN's closest approach is off by a mean 5.4% (the mark was 5%, the signed mean is +3.7% and the worst 13%), CCSD(T)'s by 5.4% and the ZBL formula's by 9.7%. In its changes between pairs, of a mean 0.61 Å, r²SCAN is off by 21% (the mark was a third), with the right sign in 219 of the 222 over 0.1 Å.", "doubts": ["CCSD(T) puts the free Ti atom's configuration that is lowest in r²SCAN 0.9 eV over another. So the two methods' curves end in unlike atoms, and r²SCAN's last few eV are less sure, as are the formulas' errors against them."], "free_atoms_in_r²SCAN": {"F": {"spin": 1, "highest_filled_level_eV": -10.77}, "Ti": {"spin": 4, "highest_filled_level_eV": -2.77, "spin_in_other_methods": {"PBE0": 2, "ωB97M-V": 2, "Hartree–Fock": 2, "MP2": 2, "CCSD(T)": 2}}}, "energies_eV": [{"distance_Å": 0.125, "r²SCAN": 9887.5, "LDA": 9874.4, "PBE0": 9886.5, "ωB97M-V": 9890.1, "Hartree–Fock": 9898.3, "MP2": 9888.7, "CCSD(T)": 9890.9, "ZBL": 9595.9, "Kr–C": 9878.4, "Molière": 9452.3}, {"distance_Å": 0.15, "r²SCAN": 7222.7, "LDA": 7210.1, "PBE0": 7221.7, "ωB97M-V": 7225.2, "Hartree–Fock": 7232.8, "MP2": 7224.3, "CCSD(T)": 7226.1, "ZBL": 6988.1, "Kr–C": 7218.0, "Molière": 6916.8}, {"distance_Å": 0.2, "r²SCAN": 4165.8, "LDA": 4154.9, "PBE0": 4164.6, "ωB97M-V": 4167.5, "Hartree–Fock": 4173.0, "MP2": 4166.1, "CCSD(T)": 4167.6, "ZBL": 4070.4, "Kr–C": 4253.4, "Molière": 4095.0}, {"distance_Å": 0.25, "r²SCAN": 2592.2, "LDA": 2582.4, "PBE0": 2591.3, "ωB97M-V": 2593.6, "Hartree–Fock": 2598.8, "MP2": 2592.1, "CCSD(T)": 2593.6, "ZBL": 2571.9, "Kr–C": 2730.6, "Molière": 2656.8}, {"distance_Å": 0.3, "r²SCAN": 1722.1, "LDA": 1713.2, "PBE0": 1721.3, "ωB97M-V": 1723.4, "Hartree–Fock": 1728.3, "MP2": 1721.6, "CCSD(T)": 1723.3, "ZBL": 1715.8, "Kr–C": 1853.1, "Molière": 1835.5}, {"distance_Å": 0.35, "r²SCAN": 1209.6, "LDA": 1201.6, "PBE0": 1208.8, "ωB97M-V": 1210.8, "Hartree–Fock": 1215.4, "MP2": 1209.1, "CCSD(T)": 1210.8, "ZBL": 1191.3, "Kr–C": 1307.6, "Molière": 1327.0}, {"distance_Å": 0.4, "r²SCAN": 881.7, "LDA": 874.5, "PBE0": 880.9, "ωB97M-V": 882.7, "Hartree–Fock": 887.3, "MP2": 881.3, "CCSD(T)": 882.8, "ZBL": 853.2, "Kr–C": 950.0, "Molière": 992.1}, {"distance_Å": 0.45, "r²SCAN": 646.3, "LDA": 639.8, "PBE0": 645.4, "ωB97M-V": 647.0, "Hartree–Fock": 651.4, "MP2": 645.8, "CCSD(T)": 647.1, "ZBL": 626.6, "Kr–C": 706.1, "Molière": 760.7}, {"distance_Å": 0.5, "r²SCAN": 470.1, "LDA": 465.2, "PBE0": 469.6, "ωB97M-V": 471.2, "Hartree–Fock": 474.2, "MP2": 470.0, "CCSD(T)": 471.2, "ZBL": 469.9, "Kr–C": 534.7, "Molière": 594.6}, {"distance_Å": 0.6, "r²SCAN": 248.3, "LDA": 244.1, "PBE0": 247.7, "ωB97M-V": 248.9, "Hartree–Fock": 251.6, "MP2": 247.8, "CCSD(T)": 248.9, "ZBL": 277.7, "Kr–C": 320.6, "Molière": 378.8}, {"distance_Å": 0.7, "r²SCAN": 136.2, "LDA": 132.5, "PBE0": 135.7, "ωB97M-V": 136.7, "Hartree–Fock": 139.5, "MP2": 135.9, "CCSD(T)": 136.9, "ZBL": 172.7, "Kr–C": 201.6, "Molière": 250.7}, {"distance_Å": 0.8, "r²SCAN": 78.05, "LDA": 74.77, "PBE0": 77.63, "ωB97M-V": 78.59, "Hartree–Fock": 81.48, "MP2": 77.9, "CCSD(T)": 78.9, "ZBL": 111.6, "Kr–C": 131.5, "Molière": 170.2}, {"distance_Å": 0.9, "r²SCAN": 46.2, "LDA": 43.27, "PBE0": 45.88, "ωB97M-V": 46.76, "Hartree–Fock": 49.44, "MP2": 46.23, "CCSD(T)": 47.14, "ZBL": 74.27, "Kr–C": 88.3, "Molière": 117.6}, {"distance_Å": 1.0, "r²SCAN": 27.17, "LDA": 24.49, "PBE0": 26.97, "ωB97M-V": 27.44, "Hartree–Fock": 30.5, "MP2": 27.2, "CCSD(T)": 27.69, "ZBL": 50.6, "Kr–C": 60.72, "Molière": 82.41}, {"distance_Å": 1.1, "r²SCAN": 14.72, "LDA": 12.22, "PBE0": 14.46, "ωB97M-V": 14.8, "Hartree–Fock": 18.03, "MP2": 14.5, "CCSD(T)": 15.03, "ZBL": 35.15, "Kr–C": 42.54, "Molière": 58.35}, {"distance_Å": 1.2, "r²SCAN": 6.319, "LDA": 3.981, "PBE0": 6.138, "ωB97M-V": 6.402, "Hartree–Fock": 9.62, "MP2": 6.046, "CCSD(T)": 6.583, "ZBL": 24.82, "Kr–C": 30.27, "Molière": 41.67}, {"distance_Å": 1.3, "r²SCAN": 0.918, "LDA": -1.241, "PBE0": 0.8, "ωB97M-V": 0.99, "Hartree–Fock": 4.058, "MP2": 0.65, "CCSD(T)": 1.116, "ZBL": 17.79, "Kr–C": 21.8, "Molière": 29.97}, {"distance_Å": 1.4, "r²SCAN": -2.466, "LDA": -4.378, "PBE0": -2.438, "ωB97M-V": -2.315, "Hartree–Fock": 0.562, "MP2": -2.56, "CCSD(T)": -2.224, "ZBL": 12.92, "Kr–C": 15.87, "Molière": 21.68}, {"distance_Å": 1.5, "r²SCAN": -4.438, "LDA": -6.198, "PBE0": -4.404, "ωB97M-V": -4.19, "Hartree–Fock": -1.64, "MP2": -4.295, "CCSD(T)": -4.11, "ZBL": 9.491, "Kr–C": 11.64, "Molière": 15.77}], "closest_approach": {"about": "The turning point of a head-on collision with that energy in the centre-of-mass frame, by interpolating each method's energies.", "values": [{"energy_eV": 1, "distance_Å": {"r²SCAN": 1.298, "LDA": 1.251, "PBE0": 1.295, "ωB97M-V": 1.3, "Hartree–Fock": 1.385, "MP2": 1.292, "CCSD(T)": 1.303, "ZBL": 2.355, "Kr–C": 2.355, "Molière": 2.415}, "formulas'_errors_in_%_of_r²SCAN's_distance": {"ZBL": 81.4, "Kr–C": 81.5, "Molière": 86.0}, "of_the_methods_but_Hartree–Fock": {"spread_in_%_of_r²SCAN's_distance": 4.0, "against_ZBL": "all stop the atoms closer together"}}, {"energy_eV": 3, "distance_Å": {"r²SCAN": 1.256, "LDA": 1.216, "PBE0": 1.253, "ωB97M-V": 1.257, "Hartree–Fock": 1.326, "MP2": 1.25, "CCSD(T)": 1.26, "ZBL": 1.909, "Kr–C": 1.961, "Molière": 2.042}, "formulas'_errors_in_%_of_r²SCAN's_distance": {"ZBL": 52.0, "Kr–C": 56.2, "Molière": 62.6}, "of_the_methods_but_Hartree–Fock": {"spread_in_%_of_r²SCAN's_distance": 3.5, "against_ZBL": "all stop the atoms closer together"}}, {"energy_eV": 10, "distance_Å": {"r²SCAN": 1.151, "LDA": 1.123, "PBE0": 1.148, "ωB97M-V": 1.152, "Hartree–Fock": 1.194, "MP2": 1.148, "CCSD(T)": 1.154, "ZBL": 1.483, "Kr–C": 1.55, "Molière": 1.645}, "formulas'_errors_in_%_of_r²SCAN's_distance": {"ZBL": 28.8, "Kr–C": 34.7, "Molière": 43.0}, "of_the_methods_but_Hartree–Fock": {"spread_in_%_of_r²SCAN's_distance": 2.7, "against_ZBL": "all stop the atoms closer together"}}, {"energy_eV": 30, "distance_Å": {"r²SCAN": 0.982, "LDA": 0.966, "PBE0": 0.981, "ωB97M-V": 0.984, "Hartree–Fock": 1.003, "MP2": 0.982, "CCSD(T)": 0.986, "ZBL": 1.145, "Kr–C": 1.203, "Molière": 1.3}, "formulas'_errors_in_%_of_r²SCAN's_distance": {"ZBL": 16.6, "Kr–C": 22.5, "Molière": 32.3}, "of_the_methods_but_Hartree–Fock": {"spread_in_%_of_r²SCAN's_distance": 2.0, "against_ZBL": "all stop the atoms closer together"}}, {"energy_eV": 100, "distance_Å": {"r²SCAN": 0.755, "LDA": 0.748, "PBE0": 0.754, "ωB97M-V": 0.756, "Hartree–Fock": 0.761, "MP2": 0.754, "CCSD(T)": 0.756, "ZBL": 0.826, "Kr–C": 0.868, "Molière": 0.945}, "formulas'_errors_in_%_of_r²SCAN's_distance": {"ZBL": 9.5, "Kr–C": 15.0, "Molière": 25.3}, "of_the_methods_but_Hartree–Fock": {"spread_in_%_of_r²SCAN's_distance": 1.0, "against_ZBL": "all stop the atoms closer together"}}, {"energy_eV": 300, "distance_Å": {"r²SCAN": 0.57, "LDA": 0.567, "PBE0": 0.569, "ωB97M-V": 0.57, "Hartree–Fock": 0.572, "MP2": 0.57, "CCSD(T)": 0.57, "ZBL": 0.585, "Kr–C": 0.614, "Molière": 0.656}, "formulas'_errors_in_%_of_r²SCAN's_distance": {"ZBL": 2.6, "Kr–C": 7.7, "Molière": 15.1}, "of_the_methods_but_Hartree–Fock": {"spread_in_%_of_r²SCAN's_distance": 0.5, "against_ZBL": "all stop the atoms closer together"}}, {"energy_eV": 1000, "distance_Å": {"r²SCAN": 0.3798, "LDA": 0.3786, "PBE0": 0.3796, "ωB97M-V": 0.3799, "Hartree–Fock": 0.3807, "MP2": 0.3797, "CCSD(T)": 0.38, "ZBL": 0.3757, "Kr–C": 0.3917, "Molière": 0.3986}, "formulas'_errors_in_%_of_r²SCAN's_distance": {"ZBL": -1.1, "Kr–C": 3.1, "Molière": 5.0}, "of_the_methods_but_Hartree–Fock": {"spread_in_%_of_r²SCAN's_distance": 0.4, "against_ZBL": "all stop the atoms farther apart"}}, {"energy_eV": 3000, "distance_Å": {"r²SCAN": 0.2338, "LDA": 0.2334, "PBE0": 0.2337, "ωB97M-V": 0.2338, "Hartree–Fock": 0.234, "MP2": 0.2338, "CCSD(T)": 0.2338, "ZBL": 0.2324, "Kr–C": 0.2387, "Molière": 0.2351}, "formulas'_errors_in_%_of_r²SCAN's_distance": {"ZBL": -0.6, "Kr–C": 2.1, "Molière": 0.6}, "of_the_methods_but_Hartree–Fock": {"spread_in_%_of_r²SCAN's_distance": 0.2, "against_ZBL": "all stop the atoms farther apart"}}]}, "momentum_transfer_cross_section": {"about": "The classical scattering integral of 1 − cos θ over the impact area, at that energy in the centre-of-mass frame, by our own quadrature. A calculated curve counts only where it's positive, so the pair's attraction is left out. The nuclear stopping is the energy that the moving atom loses to one at rest, integrated over the impact area, and so is that area times half its loss in a head-on collision. It's for the elements' mean masses, and leaves out electronic stopping.", "values": [{"energy_eV": 100, "area_Å²": {"r²SCAN": 2.16, "LDA": 2.11, "PBE0": 2.15, "ωB97M-V": 2.17, "Hartree–Fock": 2.21, "MP2": 2.16, "CCSD(T)": 2.17, "ZBL": 2.65, "Kr–C": 2.93, "Molière": 3.48}, "formulas'_errors_in_%_of_r²SCAN's_area": {"ZBL": 22.8, "Kr–C": 35.8, "Molière": 61.0}, "nuclear_stopping": {"F on Ti": {"energy_in_the_laboratory_eV": 140, "eV_Å²": {"r²SCAN": 123.0, "ZBL": 151.0}}, "Ti on F": {"energy_in_the_laboratory_eV": 352, "eV_Å²": {"r²SCAN": 309.0, "ZBL": 380.0}}}}, {"energy_eV": 300, "area_Å²": {"r²SCAN": 1.25, "LDA": 1.24, "PBE0": 1.25, "ωB97M-V": 1.26, "Hartree–Fock": 1.26, "MP2": 1.25, "CCSD(T)": 1.26, "ZBL": 1.38, "Kr–C": 1.53, "Molière": 1.79}, "formulas'_errors_in_%_of_r²SCAN's_area": {"ZBL": 10.5, "Kr–C": 22.0, "Molière": 42.7}, "nuclear_stopping": {"F on Ti": {"energy_in_the_laboratory_eV": 419, "eV_Å²": {"r²SCAN": 214.0, "ZBL": 236.0}}, "Ti on F": {"energy_in_the_laboratory_eV": 1056, "eV_Å²": {"r²SCAN": 538.0, "ZBL": 595.0}}}}, {"energy_eV": 1000, "area_Å²": {"r²SCAN": 0.615, "LDA": 0.611, "PBE0": 0.614, "ωB97M-V": 0.615, "Hartree–Fock": 0.617, "MP2": 0.615, "CCSD(T)": 0.615, "ZBL": 0.606, "Kr–C": 0.664, "Molière": 0.722}, "formulas'_errors_in_%_of_r²SCAN's_area": {"ZBL": -1.4, "Kr–C": 8.1, "Molière": 17.5}, "nuclear_stopping": {"F on Ti": {"energy_in_the_laboratory_eV": 1397, "eV_Å²": {"r²SCAN": 349.0, "ZBL": 344.0}}, "Ti on F": {"energy_in_the_laboratory_eV": 3520, "eV_Å²": {"r²SCAN": 880.0, "ZBL": 868.0}}}}, {"energy_eV": 3000, "area_Å²": {"r²SCAN": 0.255, "LDA": 0.254, "PBE0": 0.255, "ωB97M-V": 0.255, "Hartree–Fock": 0.255, "MP2": 0.255, "CCSD(T)": 0.255, "ZBL": 0.251, "Kr–C": 0.269, "Molière": 0.27}, "formulas'_errors_in_%_of_r²SCAN's_area": {"ZBL": -1.5, "Kr–C": 5.6, "Molière": 6.1}, "nuclear_stopping": {"F on Ti": {"energy_in_the_laboratory_eV": 4191, "eV_Å²": {"r²SCAN": 434.0, "ZBL": 428.0}}, "Ti on F": {"energy_in_the_laboratory_eV": 10559, "eV_Å²": {"r²SCAN": 1090.0, "ZBL": 1080.0}}}}]}, "electronic_states": {"about": "In r²SCAN. The screening is the energy as a share of the bare nuclei's repulsion. The spin is the excess of electrons with one spin over those with the other, or 2S. Where S² is well over S(S + 1), the determinant mixes several spin states, and its spin needn't be the true ground state's. Other methods' spins are given where their lowest configuration's differs. A dipole is positive if the second atom's end is. The next configuration's energy is over the lowest's, and is given only where one that was run lies within 1 eV. It has to differ in its numbers of σ, π, δ or φ electrons, or of doubly filled orbitals.", "values": [{"distance_Å": 0.125, "screening": 0.433, "electrons": "15 σ, 12 π, 4 δ", "spin": 1, "S²": 0.75, "highest_filled_level_eV": -3.29, "dipole_D": -1.67, "starts_tried": 5}, {"distance_Å": 0.15, "screening": 0.38, "electrons": "15 σ, 12 π, 4 δ", "spin": 1, "S²": 0.75, "highest_filled_level_eV": -3.08, "dipole_D": -2.04, "starts_tried": 6}, {"distance_Å": 0.2, "screening": 0.292, "electrons": "15 σ, 12 π, 4 δ", "spin": 1, "S²": 0.75, "highest_filled_level_eV": -2.86, "dipole_D": -2.06, "next_configuration_eV": 0.88, "starts_tried": 6}, {"distance_Å": 0.25, "screening": 0.227, "electrons": "15 σ, 12 π, 4 δ", "spin": 1, "S²": 0.75, "highest_filled_level_eV": -2.67, "dipole_D": 1.7, "starts_tried": 6}, {"distance_Å": 0.3, "screening": 0.181, "electrons": "15 σ, 12 π, 4 δ", "spin": 1, "S²": 0.75, "highest_filled_level_eV": -3.07, "dipole_D": 1.68, "starts_tried": 6}, {"distance_Å": 0.35, "screening": 0.148, "electrons": "15 σ, 12 π, 4 δ", "spin": 1, "S²": 0.75, "highest_filled_level_eV": -3.41, "dipole_D": 1.31, "starts_tried": 6}, {"distance_Å": 0.4, "screening": 0.124, "electrons": "15 σ, 12 π, 4 δ", "spin": 1, "S²": 0.75, "highest_filled_level_eV": -3.52, "dipole_D": 1.25, "starts_tried": 12}, {"distance_Å": 0.45, "screening": 0.102, "electrons": "15 σ, 12 π, 4 δ", "spin": 1, "S²": 0.75, "highest_filled_level_eV": -3.54, "dipole_D": 1.19, "starts_tried": 16}, {"distance_Å": 0.5, "screening": 0.0824, "electrons": "16 σ, 12 π, 3 δ", "spin": 3, "S²": 3.75, "highest_filled_level_eV": -3.33, "dipole_D": 1.19, "starts_tried": 23}, {"distance_Å": 0.6, "screening": 0.0523, "electrons": "17 σ, 12 π, 2 δ", "spin": 3, "S²": 3.75, "highest_filled_level_eV": -3.27, "dipole_D": 0.47, "next_configuration_eV": 0.78, "starts_tried": 24}, {"distance_Å": 0.7, "screening": 0.0334, "electrons": "17 σ, 12 π, 2 δ", "spin": 3, "S²": 3.75, "highest_filled_level_eV": -3.13, "dipole_D": -0.67, "next_configuration_eV": 0.67, "starts_tried": 19}, {"distance_Å": 0.8, "screening": 0.0219, "electrons": "17 σ, 12 π, 2 δ", "spin": 3, "S²": 3.75, "highest_filled_level_eV": -2.92, "dipole_D": -2.14, "next_configuration_eV": 0.75, "starts_tried": 21}, {"distance_Å": 0.9, "screening": 0.0146, "electrons": "17 σ, 12 π, 2 δ", "spin": 3, "S²": 3.75, "highest_filled_level_eV": -2.43, "dipole_D": -2.76, "next_configuration_eV": 0.72, "starts_tried": 16}, {"distance_Å": 1.0, "screening": 0.00953, "electrons": "17 σ, 12 π, 2 δ", "spin": 3, "S²": 3.75, "highest_filled_level_eV": -2.13, "dipole_D": -2.41, "spin_in_other_methods": {"ωB97M-V": 1, "Hartree–Fock": 1, "MP2": 1, "CCSD(T)": 1}, "next_configuration_eV": 0.24, "starts_tried": 21}, {"distance_Å": 1.1, "screening": 0.00568, "electrons": "18 σ, 12 π, 1 δ", "spin": 1, "S²": 0.76, "highest_filled_level_eV": -3.62, "dipole_D": -2.64, "next_configuration_eV": 0.01, "starts_tried": 23}, {"distance_Å": 1.2, "screening": 0.00266, "electrons": "18 σ, 12 π, 1 δ", "spin": 1, "S²": 0.76, "highest_filled_level_eV": -3.74, "dipole_D": -1.96, "next_configuration_eV": 0.07, "starts_tried": 23}, {"distance_Å": 1.3, "screening": 0.000419, "electrons": "18 σ, 12 π, 1 δ", "spin": 1, "S²": 0.77, "highest_filled_level_eV": -3.87, "dipole_D": -1.24, "next_configuration_eV": 0.01, "starts_tried": 20}, {"distance_Å": 1.4, "screening": -0.00121, "electrons": "17 σ, 12 π, 2 δ", "spin": 3, "S²": 3.75, "highest_filled_level_eV": -2.54, "dipole_D": 0.69, "spin_in_other_methods": {"PBE0": 1, "ωB97M-V": 1, "Hartree–Fock": 1, "MP2": 1, "CCSD(T)": 1}, "next_configuration_eV": 0.1, "starts_tried": 21}, {"distance_Å": 1.5, "screening": -0.00233, "electrons": "17 σ, 12 π, 2 δ", "spin": 3, "S²": 3.76, "highest_filled_level_eV": -2.78, "dipole_D": 1.39, "spin_in_other_methods": {"ωB97M-V": 1, "MP2": 1, "CCSD(T)": 1}, "next_configuration_eV": 0.22, "starts_tried": 21}]}, "convergence_with_the_basis": [{"distance_Å": 0.25, "r²SCAN_eV": {"double_zeta": 2614.5, "triple_zeta": 2592.2, "quadruple_zeta": 2591.5}, "triple_over_quadruple_in_%": 0.0}, {"distance_Å": 0.6, "r²SCAN_eV": {"double_zeta": 253.9, "triple_zeta": 248.3, "quadruple_zeta": 248.0}, "triple_over_quadruple_in_%": 0.1}, {"distance_Å": 1.0, "r²SCAN_eV": {"double_zeta": 27.89, "triple_zeta": 27.17, "quadruple_zeta": 27.1}, "triple_over_quadruple_in_%": 0.3}, {"distance_Å": 1.2, "r²SCAN_eV": {"double_zeta": 6.427, "triple_zeta": 6.319, "quadruple_zeta": 6.307}, "triple_over_quadruple_in_%": 0.2}], "against_VASP": {"about": "How close VASP's PAW files can come. These are other runs than those above: r²SCAN without spin and with Fermi smearing of 0.3 eV, for the pair and its atoms, so that both codes treat spin and occupations alike. The values are free energies. VASP had its PBE-made files, a cubic box of 11 Å and the stated cutoff. Its error is against PySCF with all electrons, and includes those of its frozen cores, its overlapping spheres, its cutoff and its box, and that of PySCF's basis. The box's reached 3.5% in tests with Cs, at 3 eV. VASP's error is given as a percentage only where the all-electron repulsion is over 3 eV. A null is a run that didn't converge or finish, as VASP's may not where its spheres overlap far.", "values": [{"distance_Å": 0.7, "all_electrons_eV": 135.0, "VASP_eV": {"F and Ti at 400 eV": 186.5, "F and Ti_pv at 400 eV": 207.6, "F_h_GW and Ti_sv_GW at 900 eV": 151.1}, "error_in_%": {"F and Ti at 400 eV": 38.2, "F and Ti_pv at 400 eV": 53.8, "F_h_GW and Ti_sv_GW at 900 eV": 11.9}}, {"distance_Å": 0.8, "all_electrons_eV": 76.82, "VASP_eV": {"F and Ti at 400 eV": 129.9, "F and Ti_pv at 400 eV": 127.2, "F_h_GW and Ti_sv_GW at 900 eV": 81.24}, "error_in_%": {"F and Ti at 400 eV": 69.2, "F and Ti_pv at 400 eV": 65.6, "F_h_GW and Ti_sv_GW at 900 eV": 5.8}}, {"distance_Å": 0.9, "all_electrons_eV": 44.87, "VASP_eV": {"F and Ti at 400 eV": 87.65, "F and Ti_pv at 400 eV": 76.8, "F_h_GW and Ti_sv_GW at 900 eV": 45.81}, "error_in_%": {"F and Ti at 400 eV": 95.3, "F and Ti_pv at 400 eV": 71.1, "F_h_GW and Ti_sv_GW at 900 eV": 2.1}}, {"distance_Å": 1.0, "all_electrons_eV": 25.68, "VASP_eV": {"F and Ti at 400 eV": 55.01, "F and Ti_pv at 400 eV": 43.27, "F_h_GW and Ti_sv_GW at 900 eV": 26.08}, "error_in_%": {"F and Ti at 400 eV": 114.2, "F and Ti_pv at 400 eV": 68.5, "F_h_GW and Ti_sv_GW at 900 eV": 1.6}}, {"distance_Å": 1.1, "all_electrons_eV": 13.14, "VASP_eV": {"F and Ti at 400 eV": 30.77, "F and Ti_pv at 400 eV": 21.3, "F_h_GW and Ti_sv_GW at 900 eV": 13.33}, "error_in_%": {"F and Ti at 400 eV": 134.1, "F and Ti_pv at 400 eV": 62.1, "F_h_GW and Ti_sv_GW at 900 eV": 1.5}}, {"distance_Å": 1.2, "all_electrons_eV": 4.801, "VASP_eV": {"F and Ti at 400 eV": 14.28, "F and Ti_pv at 400 eV": 8.154, "F_h_GW and Ti_sv_GW at 900 eV": 4.847}, "error_in_%": {"F and Ti at 400 eV": 197.3, "F and Ti_pv at 400 eV": 69.8, "F_h_GW and Ti_sv_GW at 900 eV": 1.0}}, {"distance_Å": 1.3, "all_electrons_eV": -0.574, "VASP_eV": {"F and Ti at 400 eV": 4.061, "F and Ti_pv at 400 eV": 0.795, "F_h_GW and Ti_sv_GW at 900 eV": -0.583}}, {"distance_Å": 1.4, "all_electrons_eV": -3.853, "VASP_eV": {"F and Ti at 400 eV": -1.743, "F and Ti_pv at 400 eV": -3.221, "F_h_GW and Ti_sv_GW at 900 eV": -3.872}}, {"distance_Å": 1.5, "all_electrons_eV": -5.713, "VASP_eV": {"F and Ti at 400 eV": -4.786, "F and Ti_pv at 400 eV": -5.377, "F_h_GW and Ti_sv_GW at 900 eV": -5.727}}, {"distance_Å": 1.6, "all_electrons_eV": -6.65, "VASP_eV": {"F and Ti at 400 eV": -6.241, "F and Ti_pv at 400 eV": -6.458, "F_h_GW and Ti_sv_GW at 900 eV": -6.658}}, {"distance_Å": 1.8, "all_electrons_eV": -7.017, "VASP_eV": {"F and Ti at 400 eV": -6.929, "F and Ti_pv at 400 eV": -6.947, "F_h_GW and Ti_sv_GW at 900 eV": -7.017}}]}, "run_times": ["a free atom's levels in PySCF, in r²SCAN and then Hartree–Fock, to choose its frozen core, 2 runs (1 atoms): 3 to 5 s each on 16 vCPUs (AMD EPYC).", "all-electron runs of a free atom in PySCF: a search of its configurations in r²SCAN, and then LDA, PBE0, ωB97M-V, Hartree–Fock, MP2 and CCSD(T), 2 runs (1 atoms): 5 to 155 s each on 16 vCPUs (AMD EPYC).", "all-electron runs of the pair at each distance in PySCF: a search of its configurations in r²SCAN, and then LDA, PBE0, ωB97M-V, Hartree–Fock, MP2 and CCSD(T) (2 atoms): 3,105 s on 16 vCPUs (AMD EPYC).", "a search of the pair's configurations, in all-electron Hartree–Fock in PySCF (2 atoms): 318 s on 16 vCPUs (Intel Xeon).", "all-electron runs of a free atom in PySCF, from each high-spin filling of its s and d orbitals: r²SCAN, LDA, PBE0, ωB97M-V, Hartree–Fock, MP2 and CCSD(T) (1 atoms): 157 s on 16 vCPUs (AMD EPYC).", "all-electron r²SCAN single points without spin in PySCF, of the pair and its atoms (2 atoms): 68 s on 16 vCPUs (Intel Xeon)."]}